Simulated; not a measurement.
{"formula": "FeRhIrAl", "space_group": "F-43m", "property": "relaxed structure and formation energy", "method": {"name": "r²SCAN", "program": "our DFT code", "known_error": "On magnetic metals in our tests, it missed measured formation enthalpies by 0.08 eV per atom and volumes by 2% on average. Its competing phases and elements may have used any of our builds. Put on one zero, their energies agreed within 0.13 meV per atom in nine of ten, but about one magnetic run in fifty ended in another state."}, "notes": ["A learned potential took the relaxation's first steps, and DFT finished it. No distortion of lower symmetry was looked for, except any that an order of spins or orbitals brings, so the crystal may be unstable against one.", "The values with spin–orbit coupling rest on a further run, with no atom moved and the spins started along c. All the others leave it out. In our tests on six compounds, our DFT code and VASP differed by 0.01 eV per atom on average in the coupling's effect on the formation energy.", "The hull is built from a list of measured and predicted phases of these elements, in the same method. Most of those were relaxed by a learned potential and then loosely by DFT, which in a few left the potential's cell as it was.", "In our tests the cohesive energies of 22 transition metals missed by 0.4 eV per atom on average, and a compound carries its elements' errors in proportion.", "The states at the Fermi level are averaged over about 0.1 eV.", "Our list of phases has no other structure of this formula, so none was compared.", "r²SCAN puts the magnetic metals Cr, Fe and Co too low in energy beside many of their compounds, so one that has been made can seem unstable, most of all where that element is among its competing phases. In our tests, the formation energies of CoSb, Co₂P, Zr₂Co, HfCo₂, FeGe, FeSi and Cr₃Si lay about 0.1 to 0.2 eV per atom above measured ones, but those of Pt's alloys with Cr or Fe (CrPt₃, FePt, FePt₃ and Fe₃Pt) lay about as far below.", "r²SCAN can give a metal moments that are too large, or that the real one lacks, and can choose the wrong order."], "values": {"formation_energy_eV_per_atom": -0.68, "energy_above_hull_meV_per_atom": 3, "cohesive_energy_eV_per_atom": 5.89, "band_gap_eV": 0.0, "states_at_fermi_level_per_eV_per_atom": 0.53, "unenhanced_sommerfeld_coefficient_mJ_per_K2_per_mol_of_atoms": 1.25, "density_g_per_cm3": 11.67, "volume_Å3_per_atom": 13.44, "magnetic_order": "ferromagnetic", "kind_of_order_is_decided_in_this_method": true, "net_moment_μB_per_formula_unit": 4.64, "formation_energy_with_spin_orbit_eV_per_atom": -0.669, "band_gap_with_spin_orbit_eV": 0.0, "states_at_fermi_level_with_spin_orbit_per_eV_per_atom": 0.53, "dimensions_of_bonding": 3, "is_polar": false, "nearest_neighbours_Å": {"Fe–Ir": 2.59, "Fe–Rh": 2.59, "Rh–Al": 2.59}, "neighbours": {"Fe": "4 Rh at 2.59 Å, 4 Ir at 2.59 Å and 6 Al at 3.00 Å", "Rh": "4 Al at 2.59 Å, 4 Fe at 2.59 Å and 6 Ir at 3.00 Å", "Ir": "4 Fe at 2.59 Å, 4 Al at 2.59 Å and 6 Rh at 3.00 Å", "Al": "4 Rh at 2.59 Å, 4 Ir at 2.59 Å and 6 Fe at 3.00 Å"}, "lowest_mixture_of_other_formulas": [{"formula": "RhAl", "space_group": "Pm-3m", "share_of_atoms": 0.5, "formation_energy_eV_per_atom": -1.167, "structure_is_from": "the Materials Project"}, {"formula": "FeIr", "space_group": "Pm-3m", "share_of_atoms": 0.5, "formation_energy_eV_per_atom": -0.2, "structure_is_by_analogy": true}], "energy_above_that_mixture_meV_per_atom": 3}, "structure": {"cell": {"a": 5.991}, "sites": [["Fe", "4a", 0, 0, 0], ["Rh", "4c", 0.25, 0.25, 0.25], ["Ir", "4d", 0.75, 0.75, 0.75], ["Al", "4b", 0.5, 0.5, 0.5]], "relaxed_in": "r²SCAN", "before_relaxation": {"source": "a calculated one from the Alexandria database", "space_group": "F-43m", "cell": {"a": 6.026}, "sites": [["Fe", "4a", 0, 0, 0], ["Rh", "4c", 0.25, 0.25, 0.25], ["Ir", "4d", 0.75, 0.75, 0.75], ["Al", "4b", 0.5, 0.5, 0.5]]}}, "notes_on_the_results": {"notes": ["The formation energy is relative to ferromagnetic bcc Fe, fcc Rh, fcc Ir and fcc Al."]}, "run_times": {"relaxation_and_ground_state": ["The learned potential PET-OMat, first guess at the structure, which DFT may not use (4 atoms): 10 s on 4 vCPUs (AMD EPYC).", "Our DFT code, r²SCAN single point, 8 runs: from 5 s (4 atoms, 6×6×6 k-mesh, spin-polarised) to 34 s (8 atoms, 768 k-points, spin-polarised) on 4 vCPUs (AMD EPYC), summing to 99 s.", "Our DFT code, r²SCAN single point, 2 runs (16 atoms, 256 k-points, spin-polarised, light settings): 11 to 14 s each on 16 vCPUs (AMD EPYC).", "Our DFT code, r²SCAN relaxation (4 atoms, 9×9×9 k-mesh, spin-polarised, 4 steps): 12 s on 4 vCPUs (AMD EPYC).", "Our DFT code, r²SCAN relaxation, 2 runs (spin-polarised): 12 s (4 atoms, 16×16×16 k-mesh, 4 steps) and 14 s (8 atoms, 392 k-points, 5 steps) on 16 vCPUs (AMD EPYC).", "Our DFT code, r²SCAN single point with band energies, 2 runs (4 atoms, 16×16×16 k-mesh, spin-polarised): 18 s (bands at 5 k-points) and 20 s (bands at 145 k-points) on 4 vCPUs (AMD EPYC).", "Our DFT code, r²SCAN single point with density of states (4 atoms, 14×14×14 k-mesh, spin-polarised): 21 s on 4 vCPUs (AMD EPYC).", "Our DFT code, r²SCAN+SOC single point with density of states (4 atoms, 14×14×14 k-mesh): 35 s on 16 vCPUs (AMD EPYC).", "Together these used 35 vCPU-minutes."]}}